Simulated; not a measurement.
{"formula": "Ca3CuAl3Si2", "space_group": "P-62m", "property": "plasma frequency and Fermi velocity", "method": {"name": "r²SCAN", "program": "The DFT code and BoltzTraP2 26.3.1", "known_error": "In our tests on 28 metals, its plasma frequencies missed the measured ones by 13% in the median and were mostly too high, most of all in the magnets Fe and FeSn, at 1.7 and 2.6 times the measured."}, "notes": ["BoltzTraP2 interpolated the bands from 264 irreducible k-points. The sums over the Fermi surface are at 300 K, without spin–orbit coupling. The plasma frequency is Drude's, unscreened. All electrons are taken to have one mean free path λ, which isn't calculated. Correlations that make electrons heavier are left out."], "structure": {"cell": {"a": 6.894, "c": 4.342}, "sites": [["Ca", "3f", 0.4201, 0, 0], ["Cu", "1a", 0, 0, 0], ["Al", "3g", 0.7632, 0, 0.5], ["Si", "2d", "1/3", "2/3", 0.5]], "relaxed_in": "r²SCAN", "starting_structure": "a calculated one from the Alexandria database"}, "values": {"plasma_frequency_eV": 2.46, "rms_fermi_velocity_1e5_m_per_s": 4.67, "resistivity_times_mean_free_path_1e-16_ohm_m2": 40.8, "lowest_plasma_frequency_eV": 2.27, "highest_plasma_frequency_eV": 2.54, "resistivity_times_mean_free_path_along_best_axis_1e-16_ohm_m2": 39.9, "resistivity_times_mean_free_path_along_worst_axis_1e-16_ohm_m2": 42.9}, "ground_state": {"method": "r²SCAN", "program": "dft", "energy_above_hull_meV_per_atom": 15, "magnetic_order": "none"}, "notes_on_the_results": {"notes": ["The plasma frequency is 2.54 eV in the ab plane and 2.27 along c, with a root mean square of 2.46. On their own k-mesh, these sums have 0.21 states per eV and atom at the Fermi level.", "The resistivity times λ is 39.9 × 10⁻¹⁶ Ω m² in the ab plane and 42.9 along c, with a harmonic mean of 40.8."]}, "run_times": {"this_property": ["r²SCAN single point with band energies, 2 runs (9 atoms, 324 k-points): 17 s (bands at 112 k-points) and 21 s (bands at 48 k-points) on 4 vCPUs (AMD EPYC).", "r²SCAN single point with band energies, 3 runs (9 atoms, 324 k-points): from 11 s (bands at 264 k-points) to 13 s (bands at 320 k-points) on 16 vCPUs (AMD EPYC), summing to 36 s.", "BoltzTraP2, band interpolation and Boltzmann transport, 3 runs (9 atoms, 5 bands): from 6 s (112 irreducible k-points) to 7 s (264 irreducible k-points) on 4 vCPUs (AMD EPYC), summing to 20 s.", "Together these used 13 vCPU-minutes."]}}